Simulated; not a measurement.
{"formula": "Cs2Li4BiAs", "space_group": "Pmm2", "property": "electric field gradients and quadrupole couplings", "method": {"name": "r²SCAN+rVV10", "program": "dft", "known_error": "In our tests on 74 crystals, 83 quadrupole couplings of various elements lay typically 10% from the measured ones, and within 25% four times in five, though small ones can be far off."}, "notes": ["The gradients are for atoms at rest. Vzz is the tensor's principal value of largest size. A coupling is the size of eQVzz/h, for the isotope's tabulated quadrupole moment Q (Stone, IAEA, INDC(NDS)-0833, 2021, and for Bi arXiv:2503.19488). A site's number counts its element's sites in the structure's order. The gradients are calculated with harder PAW data than usual, which can change the gradients at elements other than Bi by about a tenth.", "Spin–orbit coupling is left out, which can move the gradients at and beside Bi. In our tests it moved some heavy elements' by next to nothing, and Bi's in Bi₂Se₃ by over half.", "The remaining notes are on the crystal's structure and ground state.", "The ground state's two gaps alone don't show whether spin–orbit coupling has inverted the bands.", "Without spin–orbit coupling, the gap in r²SCAN+rVV10 of a compound of Pb, Bi or Po can be far wider than the real one, as it is in PbTe and Bi₂Te₃.", "With spin–orbit coupling a gap in r²SCAN+rVV10 is usually too narrow, unless the bands are inverted, so it needn't be nearer the real one than the gap without."], "caution": "Some of these results are doubtful; see the notes after them.", "values": {"sites": {"Cs1": {"Vzz_1e21_V_per_m2": -6.44, "asymmetry": 0.63, "isotope": "133Cs", "quadrupole_coupling_size_MHz": 0.534, "highest_NQR_line_MHz": 0.11}, "Cs2": {"Vzz_1e21_V_per_m2": -8.46, "asymmetry": 0.08, "isotope": "133Cs", "quadrupole_coupling_size_MHz": 0.702, "highest_NQR_line_MHz": 0.15}, "Li1": {"Vzz_1e21_V_per_m2": 0.25, "asymmetry": 0.33, "isotope": "7Li", "quadrupole_coupling_size_MHz": 0.244, "highest_NQR_line_MHz": 0.124}, "Li2": {"Vzz_1e21_V_per_m2": 0.25, "asymmetry": 0.37, "isotope": "7Li", "quadrupole_coupling_size_MHz": 0.241, "highest_NQR_line_MHz": 0.123}, "Bi": {"Vzz_1e21_V_per_m2": -19.0, "asymmetry": 0.95, "Vzz_axis": "along a", "isotope": "209Bi", "quadrupole_coupling_size_MHz": 193, "highest_NQR_line_MHz": 29.7}, "As": {"Vzz_1e21_V_per_m2": 4.09, "asymmetry": 0.34, "isotope": "75As", "quadrupole_coupling_size_MHz": 30.7, "highest_NQR_line_MHz": 15.7}}}, "structure": {"cell": {"a": 4.672, "b": 7.29, "c": 6.96}, "sites": [["Cs", "1a", 0, 0, 0], ["Cs", "1d", 0.5, 0.5, 0.194], ["Li", "2g", 0, 0.175, 0.5015], ["Li", "2h", 0.5, 0.2971, 0.6595], ["Bi", "1b", 0, 0.5, 0.7318], ["As", "1c", 0.5, 0, 0.4549]], "relaxed_in": "r²SCAN+rVV10", "starting_structure": "a calculated one from the Open Quantum Materials Database"}, "ground_state": {"method": "r²SCAN+rVV10", "program": "dft", "energy_above_hull_meV_per_atom": 39, "magnetic_order": "none"}, "notes_on_the_results": {"notes": ["By Löwdin's projections, Bi's p orbital along the axis of Vzz holds 1.56 electrons, and the two across it 1.48 each on average. These counts move charge from anions to cations, so they compare only between sites with like neighbours, and to about 0.03 electron. In our tests an imbalance of under 0.2 electron followed the gradient poorly.", "Where the asymmetry is near 1, Vzz's sign and axis say little."]}, "run_times": {"this_property": ["r²SCAN+rVV10 single point with electric field gradients (8 atoms, 160 k-points, 800 eV cutoff): 91 s on 4 vCPUs (Intel Xeon).", "r²SCAN+rVV10 single point (8 atoms, 160 k-points): 29 s on 4 vCPUs (Intel Xeon).", "Together these used 8.0 vCPU-minutes."]}}